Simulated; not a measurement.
{"formula": "Na3Ca2UO6", "space_group": "C2/m", "property": "relaxed structure and formation energy", "method": {"name": "r²SCAN+U (U = 1 eV on uranium)", "program": "dft", "known_error": "On oxides and halides of Ce and uranium in our tests, it missed measured formation enthalpies by 0.04 eV per atom on average."}, "notes": ["A learned potential took the relaxation's first steps, and DFT finished it. No distortion of lower symmetry was looked for, except any that an order of spins or orbitals brings, so the crystal may be unstable against one.", "The values with spin–orbit coupling rest on a further run, with no atom moved and the spins started along c. All the others leave it out.", "The hull is built from a list of measured and predicted phases of these elements, in the same method. Most of those were relaxed by a learned potential and then loosely by DFT, which in a few left the potential's cell as it was.", "The energies of the metals with a U, and of O₂, F₂ and Cl₂, each have a shift that is fitted to measured formation enthalpies.", "A label such as Na1 counts that element's sites, in the structure's order.", "The formation energy is relative to bcc Na, fcc Ca, uranium's fitted energy and O₂'s fitted energy.", "Our list of phases has no other structure of this formula, so none was compared.", "The moments on uranium are the spins alone, without the orbital moment, which opposes the spin and is usually as large or larger. The real moments on uranium, and their order, may be quite different, or they may vanish.", "Uranium has no stable isotope, so this crystal is radioactive.", "The formation energy isn't corrected for spin–orbit coupling.", "In our tests on UO₂, CeO₂ and CeF₃, the gap in r²SCAN+U was about 1 to 3 eV too narrow (against the measured gaps in Chen and Kaltsoyannis, J. Phys. Chem. C 126, 11426, 2022; Lukens et al., Chemical Science, 2023; and Itoh et al., Journal of Luminescence, 2009).", "With spin–orbit coupling a gap in r²SCAN+U is usually too narrow, so it needn't be nearer the real one than the gap without.", "r²SCAN+U can choose the wrong magnetic order, or give one to a crystal that really has none."], "caution": "Some of these results are doubtful; see the notes after them.", "structure": {"cell": {"a": 5.91, "b": 10.232, "c": 5.827, "beta": 109.95}, "sites": [["Na", "2a", 0, 0, 0], ["Na", "4g", 0, 0.3308, 0], ["Ca", "4h", 0, 0.1667, 0.5], ["U", "2d", 0, 0.5, 0.5], ["O", "4i", 0.2638, 0, 0.7122], ["O", "8j", 0.2271, 0.3454, 0.7179]], "relaxed_in": "r²SCAN+U (U = 1 eV on uranium)", "before_relaxation": {"source": "a calculated one from the Alexandria database", "space_group": "C2/m", "cell": {"a": 5.958, "b": 10.314, "c": 5.913, "beta": 109.87}, "sites": [["Na", "2a", 0, 0, 0], ["Na", "4g", 0, 0.3324, 0], ["Ca", "4h", 0, 0.1668, 0.5], ["U", "2d", 0, 0.5, 0.5], ["O", "4i", 0.2646, 0, 0.7098], ["O", "8j", 0.2256, 0.3463, 0.7158]]}}, "values": {"formation_energy_eV_per_atom": -2.886, "energy_above_hull_meV_per_atom": 0, "band_gap_eV": 2.86, "gap_is_direct": true, "least_direct_gap_eV": 2.86, "density_g_per_cm3": 4.84, "volume_Å3_per_atom": 13.8, "magnetic_order": "ferromagnetic", "kind_of_order_is_decided_in_this_method": false, "net_moment_μB_per_formula_unit": 1.0, "band_gap_with_spin_orbit_eV": 2.55, "dimensions_of_bonding": 3, "is_polar": false, "nearest_neighbours_Å": {"U–O": 2.16, "Ca–O": 2.36, "Na–O": 2.45}, "neighbours": {"Na1": "6 O (4 at 2.45 and 2 at 2.65 Å) [NaO₆ octahedron, angles 80 to 100°]", "Na2": "6 O (2 at 2.46, 2 at 2.48 and 2 at 2.60 Å) [NaO₆ octahedron, angles 79 to 96°]", "Ca": "6 O (4 at 2.36 and 2 at 2.37 Å) [CaO₆ octahedron, angles 78 to 97°]", "U": "6 O (2 at 2.16 and 4 at 2.18 Å) [UO₆ octahedron, angles 87 to 93°]", "O1": "1 U at 2.16 Å, 2 Ca at 2.36 Å and 3 Na (2 at 2.48 and 1 at 2.65 Å)", "O2": "1 U at 2.18 Å, 2 Ca at 2.36 and 2.37 Å and 3 Na (1 at 2.45, 1 at 2.46 and 1 at 2.60 Å)"}, "shortest_distances_of_other_pairs_Å": {"Na–Ca": 3.36, "Na–U": 3.37, "Na–Na": 3.38, "Ca–U": 3.41, "Ca–Ca": 3.41}, "lowest_mixture_of_other_formulas": [{"formula": "Na3UO4", "space_group": "Fmmm", "share_of_atoms": 0.667, "formation_energy_eV_per_atom": -2.647, "structure_is_by_analogy": true}, {"formula": "CaO", "space_group": "Fm-3m", "share_of_atoms": 0.333, "formation_energy_eV_per_atom": -3.293, "structure_is_from": "the Materials Project"}], "energy_above_that_mixture_meV_per_atom": -24}, "notes_on_the_results": {"notes": ["The lowest orders that were compared lie within 1 meV per magnetic atom of each other, so in this method the crystal would order only below about 10 K, if at all, unless other pairs of spins couple more strongly.", "Through its 6 O, each Na shares edges with 6 Na, 4 Ca and 2 U, and corners with 4 Ca and 2 U. Through its 6 O, Ca shares edges with 6 Na, 3 Ca and 3 U, and corners with 6 Na. Through its 6 O, U shares edges with 6 Na and 6 Ca, and corners with 6 Na.", "The relaxed crystal is itself among the listed phases, one from Alexandria.", "The magnetic order is undecided, since the lowest states are too close to rank with confidence.", "Occupations of the f shells' natural orbitals, out of 1 for each spin, with U = 1 eV on uranium: U, majority 1.00, 0.24, 0.22 × 2, 0.09, 0.08 × 2 and minority 0.19, 0.17, 0.16, 0.09, 0.08 × 2, 0.00. These 5f orbitals are found without spin–orbit coupling, which would mix them, so the real states are combinations of them.", "The electrons with a U may settle in several states, and this is the lowest that a search found in this cell.", "The band gap is direct, at the zone-boundary point k = (0, 1, 0). Both edges of the gap belong to the majority spin. Here k is in the reciprocal axes of the conventional cell."]}, "run_times": {"relaxation_and_ground_state": ["The learned potential PET-OMat, first guess at the structure, which DFT may not use (12 atoms): 9 s on 4 vCPUs (AMD EPYC).", "r²SCAN+U single point, 9 runs: from 11 s (12 atoms, 4×4×4 k-mesh, light settings) to 36 s (24 atoms, 32 k-points, spin-polarised, light settings) on 4 vCPUs (Intel Xeon), summing to 3.9 min.", "r²SCAN+U single point, 4 runs (spin-polarised): from 7 s (24 atoms, 32 k-points, light settings) to 50 s (24 atoms, 147 k-points) on 16 vCPUs, summing to 89 s.", "r²SCAN+U search for the lowest filling of the orbitals, 2 runs (12 atoms, 20 k-points, spin-polarised, light settings): 13 to 63 s each on 4 vCPUs (Intel Xeon).", "r²SCAN+U relaxation (12 atoms, 4×4×4 k-mesh, spin-polarised, 6 steps): 21 s on 16 vCPUs (AMD EPYC).", "r²SCAN+U single point with band energies, 2 runs (12 atoms, 294 k-points, spin-polarised): 25 s (bands at 96 k-points) and 38 s (bands at 39 k-points) on 16 vCPUs (Intel Xeon).", "r²SCAN+U single point with band energies (12 atoms, 36 k-points, bands at 13 k-points, spin-polarised): 33 s on 4 vCPUs (Intel Xeon).", "r²SCAN+U+SOC single point with band energies, 2 runs (12 atoms, 36 k-points): 36 s (bands at 13 k-points) and 3.2 min (with a search for the band edges over many further k-points) on 16 vCPUs (Intel Xeon).", "Together these used 2.2 vCPU-hours."]}}